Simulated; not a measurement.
{"formula": "Y5Ir2Au", "space_group": "I4/mcm", "property": "optical response and colour of a metal", "method": {"name": "r²SCAN", "program": "dft", "known_error": "In our tests on 21 metals, its reflectance near 633 nm missed the measured one by 4 percentage points in the median, but by 19 to 28 in copper, TiN and AuAl₂, and in an earlier test by 38 in VN."}, "notes": ["The spectrum is that of independent particles, without local fields or spin–orbit coupling. The free electrons' damping isn't calculated, but taken as 0.1 eV. The transitions between bands are smeared by 0.1 eV, and their lifetimes, which would smooth peaks and dips, are left out.", "A reflectance is a flat surface's at normal incidence, and the colour is that of its mirror reflection in daylight. They and ε are means over polarisations. The film is free-standing and has that mean ε, and the sunlight is AM1.5G. The sphere is far smaller than the wavelength, and a value for a range is a mean over photon energy.", "The lowest plasmon is taken as the first energy at which ε₁ rises through zero with an ε₂ under 2, or under 5 if that zero is sharp. The strongest peak of energy loss can lie far higher. Over 8 eV ε₁ often grazes zero, so the plasmon can be many eV wide, and another zero could have counted. Its energy hasn't been tested against measurement."], "values": {"unscreened_plasma_energy_of_free_electrons_eV": 2.21, "least_unscreened_plasma_energy_over_polarisations_eV": 1.83, "polarisation_of_plasmon_and_onset": "across c", "lowest_plasmon_eV": 12.5, "interband_onset_eV": null, "reflectance_percent": {"450 nm": 53, "550 nm": 55, "633 nm": 56, "650 nm": 57}, "permittivity_at_633_nm": {"ε1": -3.1, "ε2": 19}, "interband_ε2": {"0.5 eV": 60, "0.75 eV": 48, "1 eV": 46, "1.25 eV": 35, "1.5 eV": 27, "2 eV": 18, "3 eV": 9.8, "5 eV": 6.3}, "plasmonic_quality_−ε1/ε2_at_633_nm": 0.17, "colour_CIELAB": {"L*": 79, "a*": 2, "b*": 1, "C*": 2}, "sunlight_absorbed_by_an_opaque_piece_percent": 41, "daylight_through_a_10_nm_film_percent": 26, "width_of_hyperbolic_range_eV": 0.0, "absorption_of_a_small_sphere_in_water_um2_per_um3": {"400 to 700 nm": 19, "700 to 1350 nm": 4.9}, "mean_interband_ε2_from_800_to_2500_nm": 42}, "structure": {"cell": {"a": 7.612, "c": 13.506}, "sites": [["Y", "4c", 0, 0, 0], ["Y", "16l", 0.1644, 0.6644, 0.1379], ["Ir", "8h", 0.3637, 0.8637, 0], ["Au", "4a", 0, 0, 0.25]], "relaxed_in": "r²SCAN", "starting_structure": "a calculated one from the Alexandria database"}, "ground_state": {"method": "r²SCAN", "program": "dft", "energy_above_hull_meV_per_atom": 2, "magnetic_order": "none"}, "notes_on_the_results": {"notes": ["The free electrons' plasma energy is 2.21 eV (2.4 across c and 1.8 along c). The plasmon is given for light polarised across c, where the crystal conducts best. That polarisation's ε₁ first rises through zero at 0.62 eV, but with an ε₂ of 51 that is too damped to count as a plasmon. The lowest zero that is sharp, or has little loss, is the plasmon at 12.50 eV.", "For light polarised across c, the ε₂ of the transitions between bands is already over 1 at 0.3 eV, the lowest energy that is looked at, so no onset is given. A clear window, in which it stays under 1 just above the plasmon, is looked for only where the plasmon lies under 5 eV.", "At 633 nm, depending on the polarisation, it reflects 53% across c and 63% along c, a contrast of 10 points.", "The absorption of a small sphere of it in water has no strong, clear peak between 0.5 and 5 eV, but rises to 71 μm² per μm³ by 5 eV. The sphere's plasmon needs ε₁ near −3.5 and a small ε₂.", "From 0.3 eV, the lowest energy that is looked at, to 0.61 eV, ε₁ is negative for one polarisation and positive for another, and that is the widest of several such stretches. But to count as hyperbolic it has to be larger in size than ε₂ in both, and no such range is 0.05 eV wide. Within that stretch it comes nearest at 0.52 eV, where ε is −10 + 59i across c and 10 + 62i along c."]}, "run_times": {"this_property": ["r²SCAN single point with independent-particle optics (16 atoms, 144 k-points, 36-point k-mesh for the optics, 289 bands, k·p interpolation between the k-points): 2.7 min on 4 vCPUs (AMD EPYC)."]}}